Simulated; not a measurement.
{"formula": "CaI2", "space_group": "P-3m1", "property": "relaxed structure and ground state", "method": {"name": "r²SCAN", "program": "dft", "spin_orbit_shift_from": {"band gap": "r²SCAN+SOC", "formation energy": "r²SCAN+SOC"}, "in_general": "The crystal is relaxed with density functional theory in a plane-wave PAW code, using r²SCAN, a meta-GGA functional, with spin. DFT starts from a learned potential's guess (PET-MAD or PET-OMat) where that lies near the starting structure, and from the starting structure too where the guess goes far. A few collinear magnetic orders are tried wherever a moment survives, and the relaxation keeps the starting symmetry unless such an order lowers it. All this is at 0 K, for perfectly ordered crystals, without zero-point energy, spin–orbit coupling, a Hubbard U or long-range dispersion forces."}, "values": {"volume_Å3_per_atom": 42.73, "density_g_per_cm3": 3.81, "formation_energy_eV_per_atom": -1.866, "cohesive_energy_eV_per_atom": 3.4, "band_gap_eV": 4.15, "least_direct_gap_eV": 4.77, "formation_energy_with_spin_orbit_eV_per_atom": -1.847, "band_gap_with_spin_orbit_eV": 3.86, "magnetic_order": "none"}, "structure": {"cell": {"a": 4.518, "c": 7.25}, "sites": [["Ca", "1a", 0, 0, 0], ["I", "2d", "1/3", "2/3", 0.243]], "relaxed_in": "r²SCAN", "starting_structure": "a calculated one from the Materials Project", "before_relaxation": {"space_group": "P-3m1", "cell": {"a": 4.529, "c": 7.21}, "sites": [["Ca", "1a", 0, 0, 0], ["I", "2d", "1/3", "2/3", 0.2443]]}}, "measured": ["Measured at an unlisted temperature: a = 4.480 Å and c = 6.960 Å (Wyckoff, Crystal Structures, volume 1, 1963; COD 9009097). The relaxed volume is 5.9% larger. Only the cell is compared, since that entry's coordinates are uncertain."], "notes_on_the_results": {"notes": ["Relaxed CaI₂: space group P-3m1, 3 atoms in the primitive cell, 42.73 Å³ per atom, 3.81 g/cm³", "Neighbours: Ca has 6 I at 3.15 Å [CaI₆ octahedron]. I has 3 Ca at 3.15 Å.", "The strongest bonds, judged by their lengths, form layers, and the shortest contact between those is I–I at 4.55 Å.", "Formation energy: −1.866 eV per atom, from fcc Ca (space group Fm-3m) and solid I₂ (space group Cmce).", "Magnetism: no moments survive from a start with parallel spins.", "Band gap (r²SCAN): 4.15 eV, indirect, from Γ to M. The least direct gap is 4.77 eV, at a point near k = (0, 0.31, 0.13). Here k is in the reciprocal axes of the conventional cell.", "Band gap in r²SCAN, with spin–orbit coupling: 3.86 eV, against 4.15 eV without it. With it the least direct gap is 4.54 eV.", "In r²SCAN the coupling raises the formation energy by 0.019 eV per atom, to −1.847."]}, "run_times": {"this_calculation": ["r²SCAN single point, 2 runs (3 atoms): 5 s (75 k-points) and 7 s (100 k-points, spin-polarised) on 4 vCPUs (Intel Xeon).", "r²SCAN relaxation, 2 runs (3 atoms): 9 s (100 k-points, 6 steps) and 9 s (320 k-points, 3 steps) on 4 vCPUs.", "r²SCAN single point with band energies, 2 runs (3 atoms, 100 k-points): 8 s (bands at 33 k-points) and 10 s (bands at 68 k-points) on 4 vCPUs (AMD EPYC).", "r²SCAN+SOC single point with band energies (3 atoms, 75 k-points, bands at 9 k-points): 8 s on 4 vCPUs (Intel Xeon).", "r²SCAN+SOC single point with band energies (3 atoms, 75 k-points, with a search for the band edges over many further k-points): 4 s on 16 vCPUs (AMD EPYC).", "Together these used 4.8 vCPU-minutes."]}}